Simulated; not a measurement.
{"material": "amorphous Sn₅₅In₂₄Hf₁₄Zn₇ oxide", "family": "amorphous oxide semiconductors", "design": {"base": "Sn", "second": "Zn", "second_percent": 7, "third": "In", "third_percent": 24, "fourth": "Hf", "fourth_percent": 14}, "nominal_atomic_percent": {"Hf": 4.98, "In": 8.54, "O": 64.41, "Sn": 19.57, "Zn": 2.49}, "method": "One cell of this glass, which learned potentials quenched from the melt and DFT then relaxed. One cell's values scatter about the glass's. Springs kept the hot anions from pairing. So fast a quench leaves more disorder than a real glass has, and the composition may really crystallise or unmix. VASP then calculated the cells in r²SCAN+rVV10 at one k-point, without spin. A cell counts as relaxed if no force is over 0.15 eV/Å. A learned potential proposes how the ions follow a strain or a field, and directions in which it slides are pinned. That can leave one cell's modulus a fifth too high. The moduli are Voigt's averages, an upper bound. Neighbours are counted within 1.32 times the cation's usual distance to its three nearest anions, and their means are over the cations. The mean bond length averages each kind of bond's median. The formation energy is from the elements' crystals and molecules, whose runs had their own cutoff and k-meshes, with no correction. The electrons' responses are plain r²SCAN's. ε∞ is from our DFT code, by perturbation theory on a 3×3×3 mesh, with the cells as VASP had relaxed them. The ions' part of κ is VASP's, with Born charges from a finite field at one k-point. The spectrum is VASP's, of independent electrons on a 3×3×3 mesh, with the empty bands raised by HSE06's shift. Tauc's line is fitted where α is 30,000 to 200,000 per cm, and no gap is given where it ends well below the cells' lowest transitions. The index is at 633 nm, from our DFT code's ε∞, with that spectrum's dispersion.", "check_against_measurements": {"summary": "Against measurements on dense films and bulk glasses of oxides and oxynitrides, this method's mean error, and its root-mean-square error in a change, were: density 1% low and 5% (45 cases); Young's modulus 18% low and 21% (29 cases); index 1% high and 3% (34 cases); dielectric constant κ 3% low and 37% (76 cases); Tauc gap 13% low and 23% (31 cases, and 1 with no value). Over amorphous materials of all sorts, they were 1% high and 2% for 50 bond lengths, and 1% high and 13% for 53 coordination numbers. No formation energy or thermal conductivity was compared. Those cases had ε∞ from VASP's finite field at one k-point, so the index and κ with our DFT code's ε∞ haven't been compared with measurements.", "properties": {"density": {"bar": "met", "least_change_taken_as_resolved": "12%"}, "Young's modulus": {"bar": "missed, with an error in a change of 21% (23% among films), against a bar of 11% and 64% for predicting no change", "least_change_taken_as_resolved": "26%"}, "refractive index": {"bar": "missed, with an error in a change of 4.1% among films, against a bar of 3.5% and 19% for predicting no change", "least_change_taken_as_resolved": "7%"}, "dielectric constant κ": {"bar": "missed, with an error in a change of 37% (45% among films), against a bar of 15% and 90% for predicting no change", "least_change_taken_as_resolved": "57%"}, "mean bond length": {"bar": "missed, with an error in a change of 2.7% among films, against a bar of 2% and 22% for predicting no change", "least_change_taken_as_resolved": "4%"}, "mean coordination number": {"bar": "missed, with an error in a change of 13% (15% among films), against a bar of 10% and 69% for predicting no change", "least_change_taken_as_resolved": "17%"}}}, "atoms_in_the_cell": {"Hf": 5, "In": 8, "O": 63, "Sn": 19, "Zn": 3}, "density_g_per_cm3": 6.766, "youngs_modulus_gpa": 118.912, "mean_coordination": 5.657, "mean_bond_length_angstrom": 2.083, "formation_energy_ev_per_atom": -2.023, "static_dielectric_constant": 13.872, "refractive_index": 2.082, "bulk_modulus_gpa": 118.517, "shear_modulus_gpa": 44.611, "electronic_dielectric_constant": 4.156, "hse06_gap_between_levels_at_gamma_ev": 2.75, "failures": [], "structure_from_the_learned_potential": {"cubic_cell_side_angstrom": 10.907, "positions_angstrom": {"Hf": [[10.164, 2.802, 2.593], [8.887, 0.14, 0.208], [6.395, 5.609, 7.953], [7.23, 8.988, 9.086], [10.023, 10.262, 7.318]], "In": [[8.622, 10.561, 3.932], [7.236, 3.8, 0.033], [1.803, 5.294, 1.133], [6.494, 1.748, 2.416], [0.89, 2.221, 0.039], [3.175, 1.705, 2.91], [3.864, 3.452, 6.605], [4.984, 4.885, 3.49]], "O": [[1.267, 2.59, 3.356], [2.329, 4.391, 7.792], [0.331, 3.289, 6.01], [10.606, 3.386, 9.179], [0.747, 10.612, 6.095], [6.171, 5.479, 1.793], [0.137, 8.707, 7.927], [1.942, 1.689, 9.292], [4.459, 6.195, 8.034], [5.006, 8.525, 9.92], [6.084, 6.676, 6.006], [3.424, 10.377, 7.547], [8.604, 3.53, 6.405], [1.042, 6.888, 2.594], [4.997, 1.797, 5.786], [8.131, 3.126, 1.92], [3.616, 5.149, 5.29], [8.952, 10.114, 9.078], [4.244, 7.228, 3.838], [7.266, 1.258, 4.309], [7.111, 7.705, 10.793], [4.997, 10.863, 2.413], [3.011, 5.003, 2.737], [6.128, 9.823, 7.721], [10.276, 1.338, 7.684], [4.582, 2.225, 8.439], [7.226, 1.493, 7.275], [8.76, 6.8, 2.548], [7.574, 7.38, 7.873], [8.602, 9.651, 6.122], [2.344, 1.883, 6.398], [10.343, 1.231, 1.092], [5.194, 8.394, 1.634], [10.556, 5.696, 7.502], [5.672, 2.354, 0.417], [2.908, 4.03, 10.485], [9.915, 9.009, 0.507], [5.894, 4.053, 6.885], [9.778, 4.429, 3.762], [3.395, 6.572, 0.138], [2.262, 7.546, 8.601], [1.731, 9.534, 10.416], [5.908, 5.268, 9.96], [4.842, 2.781, 3.217], [8.369, 1.916, 10.133], [2.308, 0.219, 4.104], [10.21, 9.243, 3.819], [7.082, 8.877, 4.086], [2.446, 7.919, 5.761], [8.918, 5.254, 0.261], [8.07, 4.399, 8.816], [9.006, 6.682, 5.254], [0.599, 6.254, 5.105], [0.847, 6.101, 10.231], [2.721, 1.65, 0.942], [7.931, 0.107, 1.939], [6.813, 4.307, 4.3], [0.307, 3.845, 1.186], [9.528, 7.27, 9.618], [6.954, 10.426, 10.551], [9.987, 1.328, 4.079], [4.581, 9.773, 5.257], [4.154, 0.061, 10.126]], "Sn": [[10.29, 7.335, 3.724], [0.863, 1.499, 4.981], [9.991, 4.839, 5.726], [5.375, 6.71, 0.408], [8.691, 2.492, 8.246], [1.103, 2.722, 7.806], [3.275, 9.281, 9.203], [3.882, 2.179, 10.302], [5.167, 9.017, 3.557], [5.287, 10.087, 0.573], [0.394, 8.213, 9.9], [2.391, 6.358, 4.084], [8.844, 7.256, 0.654], [5.286, 0.646, 7.391], [6.87, 2.75, 5.582], [2.652, 9.963, 5.708], [7.555, 7.948, 5.844], [2.93, 5.68, 9.248], [9.935, 5.28, 9.383]], "Zn": [[4.201, 6.917, 6.178], [0.946, 7.172, 6.967], [7.983, 4.96, 2.905]]}}, "structure_relaxed_by_dft": {"cubic_cell_side_angstrom": 10.896, "positions_angstrom": {"Hf": [[10.153, 2.802, 2.583], [8.887, 0.123, 0.205], [6.395, 5.594, 7.946], [7.207, 8.966, 9.081], [10.012, 10.26, 7.315]], "In": [[8.614, 10.546, 3.929], [7.229, 3.787, 0.038], [1.803, 5.304, 1.139], [6.491, 1.752, 2.421], [0.89, 2.229, 0.04], [3.183, 1.694, 2.908], [3.855, 3.446, 6.587], [4.98, 4.887, 3.493]], "O": [[1.267, 2.586, 3.339], [2.323, 4.377, 7.79], [0.332, 3.283, 6.002], [10.597, 3.388, 9.174], [0.737, 10.601, 6.085], [6.165, 5.486, 1.802], [0.151, 8.713, 7.925], [1.931, 1.666, 9.277], [4.462, 6.184, 8.04], [5.027, 8.509, 9.888], [6.07, 6.666, 5.994], [3.414, 10.358, 7.542], [8.597, 3.527, 6.401], [1.04, 6.895, 2.591], [4.986, 1.784, 5.767], [8.124, 3.122, 1.921], [3.605, 5.152, 5.295], [8.938, 10.099, 9.068], [4.224, 7.236, 3.811], [7.26, 1.245, 4.313], [7.111, 7.692, 10.789], [4.971, 10.867, 2.424], [2.999, 4.984, 2.743], [6.132, 9.794, 7.677], [10.264, 1.34, 7.686], [4.573, 2.21, 8.424], [7.214, 1.488, 7.277], [8.753, 6.804, 2.547], [7.563, 7.354, 7.874], [8.601, 9.642, 6.111], [2.346, 1.87, 6.389], [10.325, 1.232, 1.091], [5.198, 8.403, 1.626], [10.542, 5.695, 7.497], [5.662, 2.34, 0.41], [2.911, 4.021, 10.476], [9.905, 9.019, 0.506], [5.883, 4.044, 6.873], [9.777, 4.437, 3.753], [3.393, 6.569, 0.144], [2.269, 7.531, 8.588], [1.74, 9.515, 10.413], [5.911, 5.263, 9.958], [4.841, 2.79, 3.209], [8.356, 1.912, 10.124], [2.305, 0.21, 4.094], [10.214, 9.235, 3.803], [7.066, 8.862, 4.082], [2.441, 7.916, 5.752], [8.904, 5.252, 0.26], [8.056, 4.399, 8.804], [8.992, 6.682, 5.255], [0.603, 6.236, 5.1], [0.847, 6.095, 10.222], [2.711, 1.644, 0.941], [7.903, 0.089, 1.933], [6.813, 4.302, 4.297], [0.304, 3.858, 1.187], [9.519, 7.269, 9.603], [6.949, 10.421, 10.527], [9.971, 1.332, 4.069], [4.576, 9.775, 5.256], [4.15, 0.055, 10.121]], "Sn": [[10.281, 7.325, 3.728], [0.863, 1.497, 4.971], [9.982, 4.834, 5.72], [5.372, 6.711, 0.412], [8.677, 2.491, 8.239], [1.101, 2.714, 7.798], [3.283, 9.261, 9.198], [3.873, 2.166, 10.287], [5.155, 9.019, 3.552], [5.296, 10.104, 0.584], [0.402, 8.199, 9.886], [2.391, 6.351, 4.083], [8.846, 7.252, 0.654], [5.279, 0.633, 7.372], [6.863, 2.742, 5.573], [2.643, 9.958, 5.704], [7.537, 7.946, 5.845], [2.931, 5.665, 9.241], [9.922, 5.276, 9.376]], "Zn": [[4.19, 6.926, 6.194], [0.942, 7.164, 6.958], [7.976, 4.966, 2.9]]}}, "run_times": ["r²SCAN response to a field in our DFT code, 4 runs (96 to 98 atoms): 31 to 39 s each on one H100."]}